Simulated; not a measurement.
{"formula": "KCuMgSe2", "space_group": "P2/c", "property": "band gap", "method": {"name": "HSE06, without phonons or spin–orbit coupling, but for the values that name the coupling", "program": "dft", "known_error": "In our tests on 80 compounds of Cu or Ag, HSE06 missed the measured gap by 0.35 eV on average, and was usually too narrow."}, "notes": ["HSE06's band edges were sought on its k-mesh, at points where the ground state's bands lie at or near their edges, and where its own levels pointed to a narrower gap. So a place that symmetry doesn't fix is usually taken from those bands, and is only rough.", "Coordinates of k are in the reciprocal axes of the conventional cell."], "values": {"band_gap_eV": 3.22, "gap_type": "indirect", "valence_top_at": "zone-boundary point k = (0, 0.5, 0)", "conduction_bottom_at": "near k = (0, 0.07, 0)", "least_direct_gap_eV": 3.28, "least_direct_gap_at": "near k = (0, 0.07, 0)", "band_gap_with_spin_orbit_eV": 3.21}, "structure": {"cell": {"a": 7.58, "b": 5.686, "c": 6.321, "beta": 112.09}, "sites": [["K", "2e", 0, 0.2693, 0.25], ["Cu", "2b", 0.5, 0.5, 0], ["Mg", "2f", 0.5, 0.9998, 0.25], ["Se", "4g", 0.2697, 0.2239, 0.8959]], "relaxed_in": "r²SCAN+rVV10", "starting_structure": "a calculated one from the Alexandria database"}, "ground_state": {"method": "r²SCAN+rVV10", "program": "dft", "energy_above_hull_meV_per_atom": 48, "band_gap_eV": 2.4, "magnetic_order": "none"}, "notes_on_the_results": {"notes": ["The gap with spin–orbit coupling is HSE06's, less the 0.01 eV that the coupling takes from the gap in r²SCAN on this structure.", "The remaining notes are on the crystal's structure and ground state.", "Another structure of this formula, one from our own calculations in space group I-4m2, lies 45 meV per atom below the crystal."]}, "run_times": {"this_property": ["HSE06 single point with band energies (10 atoms, 36 k-points, bands at 8 k-points): 24 s on 16 vCPUs (Intel Xeon).", "r²SCAN single point, 2 runs (10 atoms): 14 s (36 k-points) and 34 s (160 k-points) on 4 vCPUs (Intel Xeon).", "r²SCAN single point with band energies (10 atoms, 36 k-points, bands at 106 k-points): 16 s on 16 vCPUs (Intel Xeon).", "r²SCAN single point with band energies, 2 runs (10 atoms, 36 k-points): 15 s (bands at 8 k-points) and 21 s (bands at 23 k-points) on 4 vCPUs (Intel Xeon).", "r²SCAN+SOC single point with band energies (10 atoms, 36 k-points, with a search for the band edges over many further k-points): 13 s on 16 vCPUs (Intel Xeon).", "Together these used 20 vCPU-minutes.", "Of these, the runs added for a study of the band edges with spin–orbit coupling (methods run: r²SCAN, r²SCAN+SOC) used 13 vCPU-minutes.", "A calculation may also rest on runs that weren't added for it."]}}